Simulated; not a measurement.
{"formula": "La3YN4", "space_group": "Pm-3m", "property": "electric field gradients and quadrupole couplings", "method": {"name": "r²SCAN", "program": "dft", "known_error": "In our tests on 74 crystals, 83 quadrupole couplings of various elements lay typically 10% from the measured ones, and within 25% four times in five, though small ones can be far off."}, "notes": ["The gradients are for atoms at rest. Vzz is the tensor's principal value of largest size. A coupling is the size of eQVzz/h, for the isotope's tabulated quadrupole moment Q (Stone, IAEA, INDC(NDS)-0833, 2021). A site's number counts its element's sites in the structure's order."], "caution": "The crystal's structure or ground state is in some doubt; see the notes after the results.", "structure": {"cell": {"a": 5.217}, "sites": [["La", "3c", 0, 0.5, 0.5], ["Y", "1a", 0, 0, 0], ["N", "1b", 0.5, 0.5, 0.5], ["N", "3d", 0.5, 0, 0]], "relaxed_in": "r²SCAN", "starting_structure": "a calculated one from the Alexandria database"}, "values": {"sites": {"La": {"Vzz_1e21_V_per_m2": 0.2, "asymmetry": 0.0, "isotope": "139La", "quadrupole_coupling_size_MHz": 1.02, "highest_NQR_line_MHz": 0.218}, "Y": {"Vzz_1e21_V_per_m2": 0.0}, "N1": {"Vzz_1e21_V_per_m2": 0.0}, "N2": {"Vzz_1e21_V_per_m2": 2.42, "asymmetry": 0.0, "Vzz_axis": "along ⟨100⟩ (towards a neighbouring Y)", "isotope": "14N", "quadrupole_coupling_size_MHz": 1.19, "highest_NQR_line_MHz": 0.896}}}, "ground_state": {"method": "r²SCAN", "program": "dft", "energy_above_hull_meV_per_atom": 74, "magnetic_order": "none"}, "notes_on_the_results": {"notes": ["By Löwdin's projections, N2's p orbital along the axis of Vzz holds 1.38 electrons, and the two across it 1.41 each on average. These counts move charge from anions to cations, so they compare only between sites with like neighbours, and to about 0.03 electron. In our tests an imbalance of under 0.2 electron followed the gradient poorly.", "The remaining notes are on the crystal's structure and ground state.", "In r²SCAN, a gap as narrow as this crystal's is often half the real one, or less."]}, "run_times": {"this_property": ["r²SCAN single point with electric field gradients (8 atoms, 256 k-points): 5 s on 4 vCPUs (Intel Xeon).", "r²SCAN single point (8 atoms, 256 k-points): 6 s on 4 vCPUs (Intel Xeon).", "Together these used 44 vCPU-seconds."]}}